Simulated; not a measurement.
{"formula": "KNa2BN2", "space_group": "I4/mmm", "property": "effective masses", "method": {"name": "r²SCAN without spin–orbit coupling or phonons, as the bare bands' conductivity masses, averaged over each edge's carriers at 300 K", "program": "The DFT code and BoltzTraP2 26.3.1", "known_error": "In our tests against HSE06 with spin–orbit coupling, r²SCAN's mean masses were 8% off for the electrons of 12 semiconductors and 13% off for the holes of nine, which were mostly too light."}, "notes": ["A carrier's mass is the harmonic mean over directions.", "The distance to the next band is the least at one k-point, among the states within 0.1 eV of the edge.", "Coordinates of k are in the reciprocal axes of the conventional cell.", "The remaining notes are on the crystal's structure and ground state.", "The gap in r²SCAN is typically 20 to 30% too narrow, by our tests."], "values": {"electron_mass_mₑ": 0.45, "electron_masses_by_direction_mₑ": {"in the ab plane": 0.4, "along c": 0.57}, "electron_density_of_states_mass_mₑ": 0.45, "effective_density_of_conduction_states_at_300_K_per_cm3": 7.5e+18, "conduction_bottom_at": "Γ", "distance_to_the_next_conduction_band_eV": 2.3, "hole_mass_mₑ": 2.7, "hole_masses_by_direction_mₑ": {"in the ab plane": 2.7, "along c": 2.7}, "hole_density_of_states_mass_mₑ": 9.0, "effective_density_of_valence_states_at_300_K_per_cm3": 6.7e+20, "valence_top_at": "near k = (0.28, 0, 1)", "distance_to_the_next_valence_band_eV": 0.0}, "structure": {"cell": {"a": 4.206, "c": 10.272}, "sites": [["K", "2a", 0, 0, 0], ["Na", "4d", 0, 0.5, 0.25], ["B", "2b", 0, 0, 0.5], ["N", "4e", 0, 0, 0.3691]], "relaxed_in": "r²SCAN", "starting_structure": "a calculated one from the Materials Project"}, "ground_state": {"method": "r²SCAN", "program": "dft", "energy_above_hull_meV_per_atom": 0, "magnetic_order": "none"}, "run_times": {"this_property": ["r²SCAN single point with band energies, 7 runs (6 atoms, 128 k-points): from 4 s (bands at 1 k-point) to 10 s (bands at 241 k-points) on 4 vCPUs (AMD EPYC), summing to 48 s.", "BoltzTraP2, band interpolation and Boltzmann transport (6 atoms, 3 bands, 539 irreducible k-points): 34 s on 4 vCPUs (AMD EPYC).", "Together these used 5.5 vCPU-minutes."]}}